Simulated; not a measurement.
{"formula": "Nb5Pd4Si4", "space_group": "I4/m", "property": "optical response and colour of a metal", "method": {"name": "r²SCAN", "program": "dft", "known_error": "In our tests on 21 metals, its reflectance near 633 nm missed the measured one by 4 percentage points in the median, but by 19 to 28 in copper, TiN and AuAl₂, and in an earlier test by 38 in VN."}, "notes": ["The spectrum is that of independent particles, without local fields or spin–orbit coupling. The free electrons' damping isn't calculated, but taken as 0.1 eV. The transitions between bands are smeared by 0.1 eV, and their lifetimes, which would smooth peaks and dips, are left out.", "A reflectance is a flat surface's at normal incidence, and the colour is that of its mirror reflection in daylight. They and ε are means over polarisations. The film is free-standing and has that mean ε, and the sunlight is AM1.5G. The sphere is far smaller than the wavelength, and a value for a range is a mean over photon energy.", "The lowest plasmon is taken as the first energy at which ε₁ rises through zero with an ε₂ under 2, or under 5 if that zero is sharp. The strongest peak of energy loss can lie far higher. Over 8 eV ε₁ often grazes zero, so the plasmon can be many eV wide, and another zero could have counted. Its energy hasn't been tested against measurement."], "values": {"unscreened_plasma_energy_of_free_electrons_eV": 2.75, "least_unscreened_plasma_energy_over_polarisations_eV": 2.67, "polarisation_of_plasmon_and_onset": "none, as they are those of the mean ε", "lowest_plasmon_eV": 19.47, "interband_onset_eV": null, "reflectance_percent": {"450 nm": 49, "550 nm": 51, "633 nm": 54, "650 nm": 55}, "permittivity_at_633_nm": {"ε1": 0.69, "ε2": 21}, "interband_ε2": {"0.5 eV": 76, "0.75 eV": 53, "1 eV": 41, "1.25 eV": 32, "1.5 eV": 27, "2 eV": 21, "3 eV": 15, "5 eV": 11}, "colour_CIELAB": {"L*": 77, "a*": 1, "b*": 2, "C*": 3}, "sunlight_absorbed_by_an_opaque_piece_percent": 43, "daylight_through_a_10_nm_film_percent": 23, "width_of_hyperbolic_range_eV": 0.0, "absorption_of_a_small_sphere_in_water_um2_per_um3": {"400 to 700 nm": 14, "700 to 1350 nm": 4.9}, "mean_interband_ε2_from_800_to_2500_nm": 44}, "structure": {"cell": {"a": 10.492, "c": 3.647}, "sites": [["Nb", "2a", 0, 0, 0], ["Nb", "8h", 0.3075, 0.3753, 0], ["Pd", "8h", 0.1137, 0.5895, 0], ["Si", "8h", 0.0598, 0.2463, 0]], "relaxed_in": "r²SCAN", "starting_structure": "a guess, made by putting other elements into another crystal's structure, and relaxing or resizing it with learned potentials"}, "ground_state": {"method": "r²SCAN", "program": "dft", "energy_above_hull_meV_per_atom": 20, "magnetic_order": "none"}, "notes_on_the_results": {"notes": ["The free electrons' plasma energy is 2.75 eV (2.7 across c and 2.9 along c). The mean ε₁ first rises through zero at 1.68 eV, but with an ε₂ of 23 that is too damped to count as a plasmon. The lowest zero that is sharp, or has little loss, is the plasmon at 19.47 eV.", "The mean ε₂ of the transitions between bands is already over 1 at 0.3 eV, the lowest energy that is looked at, so no onset is given. A clear window, in which it stays under 1 just above the plasmon, is looked for only where the plasmon lies under 5 eV.", "At 633 nm, by axis, ε is −0.86 + 21i across c and 3.8 + 21i along c. Depending on the polarisation, it reflects 55% across c and 52% along c, a contrast of 4 points by the unrounded values.", "The absorption of a small sphere of it in water has no strong, clear peak between 0.5 and 5 eV, but rises to 46 μm² per μm³ by 5 eV. The sphere's plasmon needs ε₁ near −3.5 and a small ε₂.", "From 2.46 eV to 3.39 eV, ε₁ is negative for one polarisation and positive for another, and that is the widest of several such stretches. But to count as hyperbolic it has to be larger in size than ε₂ in both, and no such range is 0.05 eV wide. Within that stretch it comes nearest at 3.05 eV, where ε is 1.9 + 14i across c and −2.0 + 15i along c."]}, "run_times": {"this_property": ["r²SCAN single point with independent-particle optics (13 atoms, 324 k-points, 162-point k-mesh for the optics, 185 bands, k·p interpolation between the k-points): 99 s on 4 vCPUs (AMD EPYC)."]}}